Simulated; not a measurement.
{"formula": "Sn3GeS6", "space_group": "P2_1/m", "property": "band gap", "method": {"name": "HSE06, without phonons or spin–orbit coupling, but for the values that name the coupling", "program": "dft", "known_error": "In our tests on 150 semiconductors to which it gave 1 to 4 eV, HSE06 missed the measured gap by 0.3 eV on average, and was up to about 1 eV too narrow in ionic ones."}, "notes": ["HSE06's band edges were sought on its k-mesh, at points where the ground state's bands lie at or near their edges, and where its own levels pointed to a narrower gap. So a place that symmetry doesn't fix is usually taken from those bands, and is only rough.", "The change that spin–orbit coupling makes to the gap is from HSE06 made self-consistent with it.", "Coordinates of k are in the reciprocal axes of the conventional cell."], "values": {"band_gap_eV": 1.03, "gap_type": "indirect, but nearly direct", "valence_top_at": "near k = (0.46, 0.07, −0.14)", "conduction_bottom_at": "zone-boundary point k = (0.5, 0, 0)", "least_direct_gap_eV": 1.05, "least_direct_gap_at": "zone-boundary point k = (0.5, 0, 0)", "band_gap_with_spin_orbit_eV": 1.03, "least_direct_gap_with_spin_orbit_eV": 1.05}, "structure": {"cell": {"a": 11.381, "b": 3.652, "c": 11.898, "beta": 106.43}, "sites": [["Sn", "2e", 0.0461, 0.25, 0.3504], ["Sn", "2e", 0.4112, 0.25, 0.8752], ["Sn", "2e", 0.6516, 0.25, 0.5501], ["Ge", "2e", 0.8622, 0.25, 0.9872], ["S", "2e", 0.0314, 0.25, 0.89], ["S", "2e", 0.2641, 0.25, 0.3004], ["S", "2e", 0.4194, 0.25, 0.0909], ["S", "2e", 0.4442, 0.25, 0.6043], ["S", "2e", 0.7364, 0.25, 0.1943], ["S", "2e", 0.8514, 0.25, 0.4945]], "relaxed_in": "r²SCAN+rVV10", "starting_structure": "a calculated one from the Alexandria database"}, "ground_state": {"method": "r²SCAN+rVV10", "program": "dft", "energy_above_hull_meV_per_atom": 86, "band_gap_eV": 0.62, "band_gap_with_spin_orbit_eV": 0.62, "magnetic_order": "none"}, "notes_on_the_results": {"notes": ["At their nearest, the two edges' k-points lie 0.15 Å⁻¹ apart."]}, "run_times": {"this_property": ["HSE06 single point with band energies (20 atoms, 32 k-points, bands at 2 k-points): 29 s on 32 vCPUs (AMD EPYC).", "HSE06 single point with band energies (20 atoms, 15 k-points, bands at 3 k-points): 24 s on 16 vCPUs (AMD EPYC).", "HSE06+SOC single point with band energies (20 atoms, 15 k-points, bands at 3 k-points): 2.5 min on 32 vCPUs (AMD EPYC).", "Together these used 1.7 vCPU-hours."]}}